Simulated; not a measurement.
{"formula": "Sc3RuZn8", "space_group": "R3m", "property": "Bader charges", "method": {"name": "r²SCAN, with Bader's analysis of the density", "program": "our DFT code", "known_error": "In our tests on over 100 crystals, our DFT code's and VASP's mean charges of an element differed by 0.01 e in the median, and by about 0.3 e at most, in perchlorates, where our DFT code's match a calculation with all the electrons."}, "notes": ["Sites are numbered by element in the order of the structure's list, and are given only where an element's atoms differ by 0.05 e or more.", "A Bader charge is not an oxidation state: in a salt it's usually smaller, and in an alloy it also counts how the atoms share the space.", "Our own script averages the atoms' charges, and gives any maximum of the density on a bond between two like atoms of a non-metal or metalloid to those atoms.", "Electrons between the atoms, as in an electride, count as an atom's unless the density has a maximum there."], "structure": {"cell": {"a": 5.059, "c": 25.149}, "sites": [["Sc", "3a", 0, 0, 0], ["Sc", "3a", 0, 0, 0.1261], ["Sc", "3a", 0, 0, 0.516], ["Ru", "3a", 0, 0, 0.6248], ["Zn", "3a", 0, 0, 0.3163], ["Zn", "3a", 0, 0, 0.8172], ["Zn", "9b", 0.167, 0.833, 0.9024], ["Zn", "9b", 0.1687, 0.8313, 0.3974]], "relaxed_in": "r²SCAN", "starting_structure": "a calculated one from the Alexandria database"}, "values": {"mean_charges_e": {"Sc": 1.49, "Ru": -0.84, "Zn": -0.45}, "charges_of_unlike_sites_e": {"Sc1": 1.53, "Sc2": 1.46, "Sc3": 1.47, "Zn1": -0.16, "Zn2": -0.87, "Zn3": -0.35, "Zn4": -0.51}, "mean_basin_volumes_Å3": {"Sc": 11.7, "Ru": 21.5, "Zn": 16.1}}, "ground_state": {"method": "r²SCAN", "program": "our DFT code", "energy_above_hull_meV_per_atom": 28, "magnetic_order": "none"}, "run_times": {"this_property": ["Our DFT code, r²SCAN single point with Bader charges (12 atoms, 500 k-points): 43 s on 4 vCPUs (AMD EPYC)."]}}